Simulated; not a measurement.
{"formula": "VNCl4", "space_group": "P-1", "property": "effective masses", "method": {"name": "r²SCAN+U+rVV10 without spin–orbit coupling or phonons, as the bare bands' conductivity masses, averaged over each edge's carriers at 300 K", "program": "The DFT code and BoltzTraP2 26.3.1", "known_error": "We have no test on bands as narrow as its electrons', whose masses depend strongly on the functional and the U, and whose real carriers often hop as small polarons."}, "notes": ["A carrier's mass is the harmonic mean over directions.", "The distance to the next band is the least at one k-point, among the states within 0.1 eV of the edge.", "Values are capped at 50 mₑ. A heavier mass is only rough, and the interpolation's noise can make it far too light.", "Coordinates of k are in the reciprocal axes of the conventional cell.", "The remaining notes are on the crystal's structure and ground state.", "In our tests on five chlorides and bromides, the gap in r²SCAN with a U was up to 1.5 eV too narrow."], "structure": {"cell": {"a": 5.886, "b": 7.061, "c": 7.564, "alpha": 108.3, "beta": 95.29, "gamma": 112.06}, "sites": [["V", "2i", 0.2348, -0.0012, 0.3457], ["N", "2i", 0.4085, 0.148, 0.2408], ["Cl", "2i", 0.0181, 0.2058, 0.4471], ["Cl", "2i", 0.0571, 0.2681, 0.909], ["Cl", "2i", 0.4008, 0.6924, 0.8404], ["Cl", "2i", 0.4529, 0.7742, 0.3443]], "relaxed_in": "r²SCAN+U+rVV10 (U = 1 eV on V)", "starting_structure": "a calculated one from the Materials Project"}, "values": {"electron_mass_mₑ": 12, "electron_masses_by_direction_mₑ": {"at 2° from [111]": 4.9, "at 7° from [1−10]": 30, "at 6° from [11−1]": "over 50"}, "electron_density_of_states_mass_mₑ": 16, "effective_density_of_conduction_states_at_300_K_per_cm3": 1.6e+21, "conduction_bottom_at": "zone-boundary point k = (0, 0, 0.5)", "distance_to_the_next_conduction_band_eV": 0.01, "hole_mass_mₑ": 2.5, "hole_masses_by_direction_mₑ": {"at 18° from [11−1]": 1.7, "at 9° from [011]": 2.2, "at 19° from [101]": 6.0}, "hole_density_of_states_mass_mₑ": 2.8, "effective_density_of_valence_states_at_300_K_per_cm3": 1.2e+20, "valence_top_at": "zone-boundary point k = (0, 0.5, −0.5)", "distance_to_the_next_valence_band_eV": 0.06}, "ground_state": {"method": "r²SCAN+U+rVV10", "program": "dft", "energy_above_hull_meV_per_atom": 329, "magnetic_order": "none"}, "notes_on_the_results": {"notes": ["Electrons, whose edge lies at the zone-boundary point k = (0, 0, 0.5): 4.94 mₑ at 2° from [111], 29.5 at 7° from [1−10] and 180 at 6° from [11−1], with a harmonic mean of 12.4. Their density-of-states mass, with all bands and valleys, is 16.0 mₑ. At the edge's own wavevector, the next band lies 0.21 eV higher. Among the states within 0.1 eV of the edge, that vertical distance falls to about 0.01 eV."]}, "run_times": {"this_property": ["r²SCAN+U+rVV10 single point with band energies, 6 runs (12 atoms, 160 k-points): from 11 s (bands at 136 k-points) to 17 s (bands at 313 k-points) on 16 vCPUs (AMD EPYC), summing to 82 s.", "BoltzTraP2, band interpolation and Boltzmann transport (12 atoms, 5 bands, 515 irreducible k-points): 7 s on 4 vCPUs (AMD EPYC).", "Together these used 22 vCPU-minutes."]}}